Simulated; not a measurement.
{"formula": "LaCuTe2", "space_group": "P2/m", "property": "phonon spectrum", "method": {"name": "harmonic phonons by finite displacements in r²SCAN+rVV10", "program": "The DFT code for the forces and phonopy 4.13 for the interpolation, with our own scripts for the force constants and sums", "known_error": "In our tests of r²SCAN on insulators without moments, the highest optical frequency at Γ, without any longitudinal shift, was typically 1.3% from the measured one (91 crystals) and the entropy at 298 K 1.2% (62), with nine in ten within about 6 and 4%, but one soft polar mode was 30% too low."}, "notes": ["The force constants are from frozen waves at 8 distinct wavevectors, on a superlattice that is at least 8 Å across.", "The LO–TO splitting is from Born charges and ε∞ found by perturbation theory with r²SCAN.", "The optical frequencies at Γ are without the shift of the longitudinal modes.", "On a superlattice under 10 Å across the displacements may be off by 5% or more, since it has few of the long waves on which they rest.", "The sums over the modes are given whether or not the crystal survives to each temperature, and leave out anharmonicity and thermal expansion.", "An instability between the calculated wavevectors could be missed, as could a weak one to a uniform strain.", "The Debye temperature is that of a Debye spectrum with the same mean frequency, and can lie far from the usual one, which rests on the sound waves.", "The dispersion's lines are in the reciprocal axes of the conventional cell, and run from Γ up to the wave that doubles the primitive cell. A point with * is interpolated, which is least sure for the lowest branches, and can make a real mode imaginary. At ζ = 0 the longitudinal modes have their shift for that direction. On a superlattice under 10 Å across, a low mode with * can be off by half or more, as one was in our test of HfVGe.", "Wavevectors q are in the reciprocal axes of the conventional cell.", "The values leave out spin–orbit coupling.", "The remaining notes are on the crystal's structure and ground state.", "r²SCAN+rVV10 puts Cu's and Ag's filled d levels too high, so such a compound's gap is typically 0.6 to 1.1 eV too narrow, and can close.", "With spin–orbit coupling a gap in r²SCAN+rVV10 is usually too narrow, so it needn't be nearer the real one than the gap without."], "values": {"has_imaginary_modes": false, "highest_frequency_cm-1": 175, "optical_frequencies_at_gamma_cm-1": [58, 66, 66, 71, 75, 84, 85, 96, 101, 103, 115, 120, 129, 134, 143, 143, 152, 152, 153, 155, 162], "highest_longitudinal_frequency_at_gamma_cm-1": 170, "frequencies_at_zone_boundary_cm-1": {"q = (1/2, 0, 0)": [19, 28, 52, 52, 66, 68, 70, 79, 85, 89, 96, 99, 99, 111, 115, 130, 133, 139, 146, 146, 154, 154, 154, 175], "q = (0, 0, 1/2)": [27, 38, 40, 41, 53, 70, 77, 83, 89, 89, 97, 98, 114, 115, 120, 120, 140, 141, 144, 147, 154, 155, 164, 168], "q = (1/2, 0, 1/2)": [39, 42, 43, 46, 64, 66, 68, 82, 84, 90, 96, 107, 108, 115, 118, 121, 132, 136, 144, 152, 154, 155, 161, 162], "q = (1/2, 1/2, 1/2)": [41, 51, 57, 58, 71, 78, 82, 85, 89, 97, 98, 107, 110, 121, 121, 134, 137, 141, 142, 146, 151, 155, 155, 155], "q = (0, 1/2, 0)": [44, 52, 58, 73, 74, 74, 76, 89, 92, 92, 101, 112, 116, 122, 126, 132, 136, 136, 140, 147, 148, 154, 156, 168], "q = (1/2, 1/2, 0)": [47, 47, 65, 65, 73, 78, 85, 85, 88, 94, 103, 104, 117, 120, 128, 131, 132, 135, 146, 147, 148, 149, 155, 163], "q = (0, 1/2, 1/2)": [50, 53, 63, 71, 72, 75, 75, 82, 86, 97, 98, 104, 111, 119, 122, 132, 141, 142, 142, 143, 153, 153, 156, 166]}, "dispersion_cm-1": {"(ζ, 0, 0)": {"ζ = 0": [0, 0, 0, 58, 66, 66, 71, 75, 84, 85, 96, 102, 103, 115, 123, 129, 134, 143, 143, 152, 153, 155, 161, 170], "ζ = 1/8*": [8, 10, 22, 57, 65, 66, 70, 74, 84, 87, 96, 101, 103, 115, 122, 129, 134, 141, 144, 151, 153, 155, 161, 171], "ζ = 1/4*": [14, 19, 43, 55, 61, 66, 68, 75, 85, 91, 96, 101, 102, 115, 119, 129, 134, 138, 144, 150, 153, 155, 158, 173], "ζ = 3/8*": [18, 26, 53, 54, 62, 66, 68, 77, 85, 91, 96, 100, 100, 114, 115, 130, 134, 138, 145, 148, 154, 155, 156, 174], "ζ = 1/2": [19, 28, 52, 52, 66, 68, 70, 79, 85, 89, 96, 99, 99, 111, 115, 130, 133, 139, 146, 146, 154, 154, 154, 175]}, "(0, ζ, 0)": {"ζ = 0": [0, 0, 0, 59, 66, 66, 71, 75, 84, 85, 101, 101, 103, 120, 127, 129, 134, 143, 143, 152, 152, 155, 162, 170], "ζ = 1/8*": [16, 21, 36, 59, 61, 70, 73, 76, 84, 89, 99, 102, 108, 120, 124, 131, 133, 143, 144, 149, 151, 156, 159, 170], "ζ = 1/4*": [30, 40, 57, 58, 65, 71, 78, 78, 89, 95, 99, 105, 113, 121, 122, 128, 137, 142, 143, 147, 151, 152, 157, 170], "ζ = 3/8*": [40, 50, 58, 65, 73, 74, 78, 83, 90, 97, 103, 108, 118, 122, 123, 125, 135, 141, 144, 145, 147, 154, 155, 168], "ζ = 1/2": [44, 52, 58, 73, 74, 74, 76, 89, 92, 92, 101, 112, 116, 122, 126, 132, 136, 136, 140, 147, 148, 154, 156, 168]}, "(0, 0, ζ)": {"ζ = 0": [0, 0, 0, 58, 66, 66, 71, 75, 84, 85, 96, 103, 112, 115, 122, 129, 136, 143, 152, 152, 153, 155, 161, 167], "ζ = 1/8*": [7, 11, 18, 57, 60, 67, 74, 76, 84, 87, 96, 103, 112, 115, 119, 130, 136, 143, 150, 152, 153, 155, 161, 167], "ζ = 1/4*": [15, 21, 35, 52, 53, 68, 75, 80, 83, 92, 97, 103, 109, 115, 117, 130, 137, 143, 147, 150, 153, 155, 162, 167], "ζ = 3/8*": [22, 31, 44, 47, 48, 69, 76, 83, 84, 93, 97, 101, 110, 115, 117, 126, 139, 142, 144, 148, 154, 155, 163, 167], "ζ = 1/2": [27, 38, 40, 41, 53, 70, 77, 83, 89, 89, 97, 98, 114, 115, 120, 120, 140, 141, 144, 147, 154, 155, 164, 168]}}, "density_of_states": {"bin_width_cm-1": 10, "percent_of_modes": [0, 0, 1, 2, 5, 6, 8, 7, 10, 7, 6, 7, 7, 9, 10, 11, 5, 0]}, "mean_frequency_cm-1": 106, "mean_frequency_by_element_cm-1": {"La": 106, "Cu": 110, "Te": 104}, "debye_temperature_of_the_mean_frequency_K": 203, "widest_gap_cm-1": 0, "zero_point_energy_meV_per_atom": 19.7, "vibrational_free_energy_meV_per_atom": {"50 K": 18, "100 K": 12, "200 K": -17, "298 K": -57, "600 K": -225, "1000 K": -507}, "vibrational_entropy_J_per_K_mol_atoms": {"50 K": 7.3, "100 K": 19.0, "200 K": 34.4, "298 K": 44.0, "600 K": 61.2, "1000 K": 73.9}, "isochoric_heat_capacity_J_per_K_mol_atoms": {"50 K": 12.6, "100 K": 20.3, "200 K": 23.6, "298 K": 24.3, "600 K": 24.8, "1000 K": 24.9}, "isochoric_specific_heat_at_298_K_J_per_g_K": 0.213, "mean_on_site_force_constant_N_per_m": {"La": 104, "Cu": 50, "Te": 93}, "rms_displacement_along_one_axis_at_298_K_Å": {"La": 0.098, "Cu": 0.128, "Te": 0.103}, "rms_displacement_along_one_axis_at_0_K_Å": {"La": 0.038, "Cu": 0.053, "Te": 0.039}, "rms_displacement_by_axis_at_298_K_Å": {"La": {"a": 0.107, "b": 0.09, "c": 0.098}, "Cu": {"a": 0.127, "b": 0.121, "c": 0.135}, "Te": {"a": 0.098, "b": 0.103, "c": 0.107}}}, "structure": {"cell": {"a": 7.013, "b": 4.446, "c": 7.75, "beta": 90.03}, "sites": [["La", "1a", 0, 0, 0], ["La", "1f", 0, 0.5, 0.5], ["Cu", "2m", 0.346, 0, 0.666], ["Te", "2m", 0.2736, 0, 0.3337], ["Te", "2n", 0.2735, 0.5, 0.8329]], "relaxed_in": "r²SCAN+rVV10", "starting_structure": "a calculated one from the Alexandria database"}, "ground_state": {"method": "r²SCAN+rVV10", "program": "dft", "energy_above_hull_meV_per_atom": 102, "magnetic_order": "none"}, "notes_on_the_results": {"notes": ["The zone's boundary is listed only where a wave doubles the cell. The softest mode there has 55% of its kinetic energy on Te, 28% on La and 17% on Cu, and moves the atoms mostly along c.", "The spectrum has no gap wider than 6 cm⁻¹.", "The remaining notes are on the crystal's structure and ground state.", "Another structure of this formula, one built by analogy with a form of LaCuSe₂, in space group P2_1/c, lies 57 meV per atom below the crystal."]}, "run_times": {"this_property": ["r²SCAN+rVV10 single point, 78 runs: from 12 s (8 atoms, 256 k-points) to 1.9 min (16 atoms, 128 k-points) on 16 vCPUs, summing to 72 min.", "r²SCAN DFPT permittivity and Born charges with their ground state (8 atoms, 90 k-points, 420-point k-mesh for the density and further k-points of its own for the field's response): 1.9 min on 16 vCPUs (Intel Xeon).", "phonopy, phonon spectrum and thermal properties from given force constants (8 atoms): 3 s on 4 vCPUs (AMD EPYC).", "phonopy, phonon density of states from given force constants (8 atoms): 2 s on 4 vCPUs (AMD EPYC).", "phonopy, phonon dispersion from given force constants (8 atoms): 1 s on 4 vCPUs (AMD EPYC).", "Together these used 20 vCPU-hours."]}}